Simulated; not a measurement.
{"formula": "Ta4V2Si5", "space_group": "Ibam", "property": "orbital make-up of the electronic states", "method": {"name": "r²SCAN, with Löwdin's projections of the states", "program": "our DFT code", "known_error": "In our tests on 61 crystals, our DFT code and VASP agreed within 0.05 eV on a centre and 1 point on a share nine times in ten, but another choice of orbitals often changes a share by 10 to 60% of itself, and typically moves a centre by 0.1 eV, or by 0.3 for an early metal's d and 0.7 for a metal's p."}, "notes": ["Our DFT code projects the states on free atoms' orbitals, made orthogonal by Löwdin's method, and our own script averages over energy, so counts and shares are approximate.", "A shell's centre is the mean energy of the middle 80% of its filled states, over all its element's atoms, and its marks are the means around their 10% and 90% points. Its count includes its share of the bonds, so a formally empty shell has one too.", "Energies are from the Fermi level, and states are counted down to −17 eV. A shell may have gaps between its marks, so its centre is a mean and needn't be a level. Weight in a distant band can pull a mark far out, and the centre too.", "Densities of states are of both spins, and are converged to about 5%, except beside narrow peaks and in dips. Those at the Fermi level are averaged over about 0.1 eV, so beside a steep edge they take in its tail.", "The rest of the states lies in shells that aren't named, such as most elements' outer s, or in no orbital, as between the atoms. Most metals' empty p shells aren't projected on, so their neighbours' counts and shares take in part of that weight.", "These states are calculated without spin–orbit coupling, which would split Ta 5d."], "values": {"filled_shells": {"Ta 5d": {"electrons_per_atom": 4.3, "centre_eV": -3.08, "lower_mark_eV": -7.2, "upper_mark_eV": -0.8}, "V 3d": {"electrons_per_atom": 4.1, "centre_eV": -2.28, "lower_mark_eV": -5.2, "upper_mark_eV": -0.6}, "Si 3p": {"electrons_per_atom": 2.9, "centre_eV": -4.35, "lower_mark_eV": -8.1, "upper_mark_eV": -2.2}}, "states_at_the_fermi_level_per_eV_per_atom": 0.54, "mean_states_per_eV_per_atom_in_ranges_from_the_fermi_level": {"−1.5 to 0 eV": 0.45, "−0.3 to 0 eV": 0.42, "0 to 0.3 eV": 0.57, "0 to 1.5 eV": 0.64}, "shares_at_the_fermi_level_percent": {"Ta 5d": 48, "V 3d": 37, "Si 3p": 8, "the rest": 7}, "states_at_the_fermi_level_per_eV_per_atom_of_its_element": {"Ta 5d": 0.71, "V 3d": 1.09, "Si 3p": 0.095}}, "structure": {"cell": {"a": 7.825, "b": 16.351, "c": 4.96}, "sites": [["Ta", "8j", 0.1123, 0.1436, 0], ["Ta", "8j", 0.246, 0.4355, 0], ["V", "8g", 0, 0.3088, 0.25], ["Si", "4a", 0, 0, 0.25], ["Si", "8j", 0.0836, 0.5671, 0], ["Si", "8j", 0.2059, 0.7823, 0]], "relaxed_in": "r²SCAN", "starting_structure": "a calculated one from the Alexandria database"}, "ground_state": {"method": "r²SCAN", "program": "our DFT code", "energy_above_hull_meV_per_atom": 12, "magnetic_order": "none"}, "notes_on_the_results": {"notes": ["Within 1.5 eV of the Fermi level the density of states, per eV and atom and averaged over about 0.1 eV, is highest (0.74) at +1.40 eV. Within 1.5 eV of the Fermi level it is lowest (0.27) at −0.75 eV."]}, "run_times": {"this_property": ["Our DFT code, r²SCAN single point with density of states (22 atoms, 8×8×8 k-mesh, 14×14×14 k-mesh for the density of states): 1.9 min on 16 vCPUs (AMD EPYC)."]}}